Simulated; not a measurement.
{"formula": "Zr5PtSb3", "space_group": "P6_3/mcm", "property": "relaxed structure and formation energy", "method": {"name": "r²SCAN", "program": "dft", "known_error": "On compounds other than oxides and halides in our tests, it missed measured formation enthalpies by 0.06 eV per atom and volumes by 1.6% on average. Its competing phases and elements may have used any of our builds. Put on one zero, their energies agreed within 0.13 meV per atom in nine of ten, but about one magnetic run in fifty ended in another state."}, "notes": ["A learned potential took the relaxation's first steps, and DFT finished it. No distortion of lower symmetry was looked for, except any that an order of spins or orbitals brings, so the crystal may be unstable against one.", "The values with spin–orbit coupling rest on a further run, with no atom moved. All the others leave it out.", "The hull is built from a list of measured and predicted phases of these elements, in the same method. Most of those were relaxed by a learned potential and then loosely by DFT, which in a few left the potential's cell as it was.", "In our tests the cohesive energies of 22 transition metals missed by 0.4 eV per atom on average, and a compound carries its elements' errors in proportion.", "The states at the Fermi level are averaged over about 0.1 eV.", "A label such as Zr1 counts that element's sites, in the structure's order.", "The formation energy is relative to ω-Zr (lower in r²SCAN than its usual form), fcc Pt and rhombohedral Sb.", "Our list of phases has no other structure of this formula, so none was compared."], "values": {"formation_energy_eV_per_atom": -0.916, "energy_above_hull_meV_per_atom": 0, "cohesive_energy_eV_per_atom": 5.56, "band_gap_eV": 0.0, "states_at_fermi_level_per_eV_per_atom": 0.55, "unenhanced_sommerfeld_coefficient_mJ_per_K2_per_mol_of_atoms": 1.29, "density_g_per_cm3": 8.8, "volume_Å3_per_atom": 21.3, "magnetic_order": "none", "formation_energy_with_spin_orbit_eV_per_atom": -0.91, "band_gap_with_spin_orbit_eV": 0.0, "states_at_fermi_level_with_spin_orbit_per_eV_per_atom": 0.54, "dimensions_of_bonding": 3, "is_polar": false, "nearest_neighbours_Å": {"Zr–Pt": 2.76, "Zr–Zr": 2.91, "Zr–Sb": 2.99}, "neighbours": {"Zr1": "8 Zr (2 at 2.91 and 6 at 3.54 Å) and 6 Sb at 3.07 Å", "Zr2": "2 Pt at 2.76 Å, 5 Sb (2 at 2.99, 1 at 3.01 and 2 at 3.08 Å) and 8 Zr (4 at 3.54 and 4 at 3.74 Å)", "Pt": "6 Zr at 2.76 Å and 2 Pt at 2.91 Å", "Sb": "9 Zr at 2.99 to 3.08 Å and 2 Sb at 3.52 Å"}, "shortest_distances_of_other_pairs_Å": {"Pt–Sb": 3.67}, "lowest_mixture_of_other_formulas": [{"formula": "Zr10Sb7", "space_group": "P-31m", "share_of_atoms": 0.63, "formation_energy_eV_per_atom": -0.831, "structure_is_from": "our own calculations"}, {"formula": "ZrPt", "space_group": "Cmcm", "share_of_atoms": 0.222, "formation_energy_eV_per_atom": -1.207, "structure_is_from": "the Materials Project"}, {"formula": "ZrSb", "space_group": "Cmcm", "share_of_atoms": 0.148, "formation_energy_eV_per_atom": -0.814, "structure_is_from": "the Materials Project"}], "energy_above_that_mixture_meV_per_atom": -4}, "structure": {"cell": {"a": 8.728, "c": 5.813}, "sites": [["Zr", "4d", "1/3", "2/3", 0], ["Zr", "6g", 0.2689, 0, 0.25], ["Pt", "2b", 0, 0, 0], ["Sb", "6g", 0.6135, 0, 0.25]], "relaxed_in": "r²SCAN", "before_relaxation": {"source": "a guess, made by putting other elements into another crystal's structure, and relaxing or resizing it with learned potentials", "space_group": "P6_3/mcm", "cell": {"a": 8.715, "c": 5.845}, "sites": [["Zr", "4d", "1/3", "2/3", 0], ["Zr", "6g", 0.2697, 0, 0.25], ["Pt", "2b", 0, 0, 0], ["Sb", "6g", 0.6131, 0, 0.25]]}}, "notes_on_the_results": {"notes": ["The relaxed crystal is itself among the listed phases, one built by analogy with a form of Zr₅NiSb₃.", "No lower state came from starting with parallel spins."]}, "run_times": {"relaxation_and_ground_state": ["The learned potential PET-MAD, first guess at the structure, which DFT may not use (18 atoms): 10 s on 4 vCPUs (AMD EPYC).", "r²SCAN single point, 4 runs (18 atoms): from 25 s (96 k-points, light settings) to 53 s (96 k-points, spin-polarised, light settings) on 4 vCPUs (Intel Xeon), summing to 2.8 min.", "r²SCAN single point (18 atoms, 324 k-points): 27 s on 16 vCPUs (Intel Xeon).", "r²SCAN relaxation (18 atoms, 175 k-points, 5 steps): 13 s on 16 vCPUs (AMD EPYC).", "r²SCAN single point with band energies (18 atoms, 175 k-points, bands at 78 k-points): 11 s on 16 vCPUs (AMD EPYC).", "r²SCAN single point with density of states (18 atoms, 80 k-points, 640-point k-mesh for the density of states): 10 s on 16 vCPUs (AMD EPYC).", "r²SCAN+SOC single point with density of states (18 atoms, 80 k-points, 640-point k-mesh for the density of states): 41 s on 16 vCPUs (AMD EPYC).", "Together these used 39 vCPU-minutes."]}}